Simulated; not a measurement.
{"material": "monolayer SnO on TiC(100)", "family": "contacts to monolayer semiconductors", "design": {"channel": "SnO", "contact": "TiC", "face": null}, "system": "monolayer SnO on TiC(100)", "channel": "SnO", "contact": "TiC", "contact_structure": "rock salt", "contact_face": "(100)", "method": "One unstrained sheet on a slab of the contact, relaxed in r²SCAN+rVV10 by our DFT code, with 0.1 eV of Gaussian smearing, from a structure that the learned potential PET-MAD had chosen and relaxed. The free sheet's HSE06 band edges, with spin–orbit shifts from r²SCAN in VASP, are placed by the electrostatic potential at the sheet's innermost atoms. The values are the cells' weighted mean.", "check_against_measurements": {"summary": "Against published spectra of 18 monolayers on clean conductors (such as those of Bruix et al.), hole barriers were 0.20 eV off (root mean square, and 0.64 at worst), and the change from one channel to another 0.13 eV off, while three monolayer transistors' electron barriers (Xing et al. and Liu et al.) were 0.16 to 0.63 eV under the calculated ones. The change from one contact to another is much less sure: in those spectra it was 0.23 eV off, no better than predicting no change (0.20), and in devices, mostly of thicker flakes that were calculated as one sheet, it was 0.34 eV off against 0.42, a gain that rests on one laboratory's series, with only 5 of 14 large calculated changes measured at half their size or more. One more measured contact gave no result, as its relaxation didn't settle. A later comparison, with one spectrum each of MoSSe, WSSe, PtTe₂, phosphorene, arsenene and PbI₂ (such as that of Sakano et al.), was worse: their hole barriers were 0.38 eV off (0.73 for phosphorene), and a change of channel 0.41 eV, against 0.73 for predicting none. Beyond those, only the dichalcogenides of Mo and W, PtSe₂, InSe and GaSe were compared. The other properties, the metallic compounds and most of the other contacts weren't.", "properties": {"electron barrier": {"bar": "missed, with an error of 0.23 eV in a change of contact in spectra, against 0.20 for predicting no change, though it met the bar in devices and, over all the spectra, for a change of channel", "least_change_taken_as_resolved": "0.45 eV"}, "hole barrier": {"bar": "missed, with an error of 0.23 eV in a change of contact in spectra, against 0.20 for predicting no change, though it met the bar in devices and, over all the spectra, for a change of channel", "least_change_taken_as_resolved": "0.45 eV"}}, "failed": {"a barrier's change between two contacts, against spectra": "an error in a change of 0.23 eV, against a bar of 0.40 and 0.20 for predicting no change, though it beat that against devices"}}, "limits": "This is an ideal, clean and static contact to an undoped sheet, unlike a metal that is evaporated straight onto one. The free sheet's edges are moved rigidly, which leaves out the contact's screening of the gap and the mixing of their states. Barriers read from transistors can be far lower. Only pure Fe, Co and Ni have spin, and no charge density wave is looked for, though a contact's free top layer can relax into one. The sheet can shift one thin slab's work function by up to about 0.3 eV.", "caution": "Some of these results are doubtful; see the notes after them.", "definitions": "The electron barrier is the sheet's conduction edge less the Fermi level, and the hole barrier the Fermi level less its valence edge. The spacing is between the two facing planes of atoms. The work of separation parts the two without letting either relax.", "free_sheet": {"structure": "litharge type", "lattice_A": [3.755, 3.755], "ionisation_energy_eV": 6.131, "electron_affinity_eV": 2.143}, "values": {"electron_barrier_eV": 1.37, "hole_barrier_eV": 2.618, "work_function_of_slab_underside_eV": 4.516, "vacuum_level_change_on_adding_sheet_eV": -1.11, "rigid_work_of_separation_J_per_m2": 0.745, "spacing_between_outer_planes_A": 2.638}, "cells": [{"contact_thickness": "5 planes", "contact_strains": [-0.0284, -0.0284], "area_A2": 70.5, "weight": 0.5, "values": {"electron_barrier_eV": 1.384, "hole_barrier_eV": 2.604, "work_function_of_slab_underside_eV": 4.52, "vacuum_level_change_on_adding_sheet_eV": -1.095, "rigid_work_of_separation_J_per_m2": 0.748, "spacing_between_outer_planes_A": 2.634}, "largest_force_eV_per_A": 0.039, "structure_from_learned_potential": {"cell_A": [[3.755, 7.51, 0.0], [-7.51, 3.755, 0.0], [0.0, 0.0, 27.967]], "symbols": ["Sn", "Sn", "O", "O", "Sn", "Sn", "O", "O", "Sn", "Sn", "O", "O", "Sn", "Sn", "O", "O", "Sn", "Sn", "O", "O", "Ti", "Ti", "Ti", "Ti", "Ti", "Ti", "Ti", "Ti", "C", "C", "C", "C", "C", "C", "C", "C", "Ti", "Ti", "Ti", "Ti", "Ti", "Ti", "Ti", "Ti", "C", "C", "C", "C", "C", "C", "C", "C", "Ti", "Ti", "Ti", "Ti", "Ti", "Ti", "Ti", "Ti", "C", "C", "C", "C", "C", "C", "C", "C", "Ti", "Ti", "Ti", "Ti", "Ti", "Ti", "Ti", "Ti", "C", "C", "C", "C", "C", "C", "C", "C", "Ti", "Ti", "Ti", "Ti", "Ti", "Ti", "Ti", "Ti", "C", "C", "C", "C", "C", "C", "C", "C"], "positions_A": [[-4.698, 9.397, 20.967], [-2.984, 11.277, 18.457], [-4.89, 11.278, 19.808], [-2.818, 9.59, 19.812], [-4.801, 13.249, 20.658], [-2.662, 15.027, 18.456], [-4.724, 14.978, 19.23], [-2.824, 13.15, 19.686], [-1.042, 5.543, 20.658], [0.929, 7.358, 18.454], [-0.942, 7.519, 19.685], [0.931, 5.451, 19.813], [-0.843, 9.496, 20.656], [0.933, 11.276, 18.219], [-0.922, 11.327, 19.224], [0.88, 9.42, 19.221], [-0.846, 13.052, 20.657], [0.935, 15.188, 18.458], [-0.75, 15.024, 19.815], [0.985, 13.129, 19.227], [0.942, 6.578, 15.752], [1.871, 3.759, 15.751], [-2.82, 8.442, 15.752], [-1.86, 5.658, 15.693], [-0.914, 2.798, 15.694], [0.007, -0.003, 15.752], [-4.719, 4.713, 15.694], [-3.774, 1.854, 15.695], [0.938, 1.88, 15.838], [-5.609, 2.807, 15.831], [-2.817, 3.757, 16.107], [-1.867, 0.965, 15.832], [2.816, 5.635, 15.854], [-3.766, 6.548, 15.828], [-0.939, 7.512, 15.84], [-0.024, 4.706, 15.828], [-1.877, 0.939, 13.589], [2.816, 5.632, 13.589], [-5.632, 2.816, 13.589], [-0.939, 7.51, 13.589], [0.0, 4.694, 13.589], [0.939, 1.877, 13.589], [-3.755, 6.571, 13.589], [-2.816, 3.755, 13.589], [1.877, 3.755, 13.626], [-4.694, 4.694, 13.626], [-1.877, 5.632, 13.626], [-0.939, 2.816, 13.626], [0.0, 0.0, 13.626], [-2.816, 8.448, 13.626], [-3.755, 1.877, 13.626], [0.939, 6.571, 13.626], [-0.939, 2.816, 11.414], [0.0, 0.0, 11.414], [-4.694, 4.694, 11.414], [-3.755, 1.877, 11.414], [0.939, 6.571, 11.414], [1.877, 3.755, 11.414], [-2.816, 8.448, 11.414], [-1.877, 5.632, 11.414], [2.816, 5.632, 11.421], [-3.755, 6.571, 11.421], [-0.939, 7.51, 11.421], [0.0, 4.694, 11.421], [0.939, 1.877, 11.421], [-5.632, 2.816, 11.421], [-2.816, 3.755, 11.421], [-1.877, 0.939, 11.421], [0.0, 4.694, 9.239], [0.939, 1.877, 9.239], [-3.755, 6.571, 9.239], [-2.816, 3.755, 9.239], [-1.877, 0.939, 9.239], [2.816, 5.632, 9.239], [-5.632, 2.816, 9.239], [-0.939, 7.51, 9.239], [0.0, 0.0, 9.223], [-2.816, 8.448, 9.223], [-3.755, 1.877, 9.223], [0.939, 6.571, 9.223], [-5.632, 7.51, 9.223], [-4.694, 4.694, 9.223], [-1.877, 5.632, 9.223], [-0.939, 2.816, 9.223], [0.939, 6.571, 7.114], [1.877, 3.755, 7.114], [-2.816, 8.448, 7.114], [-1.877, 5.632, 7.114], [-0.939, 2.816, 7.114], [0.0, 0.0, 7.114], [-4.694, 4.694, 7.114], [-3.755, 1.877, 7.114], [0.939, 1.877, 7.0], [-5.632, 2.816, 7.0], [-2.816, 3.755, 7.0], [-1.877, 0.939, 7.0], [-4.694, 9.387, 7.0], [-3.755, 6.571, 7.0], [-0.939, 7.51, 7.0], [0.0, 4.694, 7.0]]}, "structure_after_dft": {"cell_A": [[3.755, 7.51, 0.0], [-7.51, 3.755, 0.0], [0.0, 0.0, 27.967]], "symbols": ["Sn", "Sn", "O", "O", "Sn", "Sn", "O", "O", "Sn", "Sn", "O", "O", "Sn", "Sn", "O", "O", "Sn", "Sn", "O", "O", "Ti", "Ti", "Ti", "Ti", "Ti", "Ti", "Ti", "Ti", "C", "C", "C", "C", "C", "C", "C", "C", "Ti", "Ti", "Ti", "Ti", "Ti", "Ti", "Ti", "Ti", "C", "C", "C", "C", "C", "C", "C", "C", "Ti", "Ti", "Ti", "Ti", "Ti", "Ti", "Ti", "Ti", "C", "C", "C", "C", "C", "C", "C", "C", "Ti", "Ti", "Ti", "Ti", "Ti", "Ti", "Ti", "Ti", "C", "C", "C", "C", "C", "C", "C", "C", "Ti", "Ti", "Ti", "Ti", "Ti", "Ti", "Ti", "Ti", "C", "C", "C", "C", "C", "C", "C", "C"], "positions_A": [[-4.695, 9.386, 21.046], [-2.989, 11.264, 18.485], [-4.965, 11.275, 19.894], [-2.807, 9.656, 19.895], [-4.807, 13.254, 20.668], [-2.649, 15.019, 18.484], [-4.729, 14.916, 19.176], [-2.819, 13.142, 19.751], [-1.053, 5.52, 20.668], [0.937, 7.338, 18.485], [-0.94, 7.509, 19.751], [0.926, 5.362, 19.894], [-0.829, 9.497, 20.668], [0.936, 11.264, 18.192], [-0.908, 11.368, 19.175], [0.833, 9.42, 19.175], [-0.83, 13.03, 20.668], [0.937, 15.188, 18.483], [-0.671, 15.008, 19.894], [1.04, 13.108, 19.174], [0.942, 6.578, 15.736], [1.87, 3.759, 15.736], [-2.82, 8.442, 15.735], [-1.86, 5.657, 15.692], [-0.914, 2.799, 15.692], [0.007, -0.004, 15.735], [-4.719, 4.711, 15.692], [-3.772, 1.853, 15.691], [0.939, 1.877, 15.826], [-5.622, 2.808, 15.846], [-2.816, 3.755, 16.073], [-1.869, 0.949, 15.846], [2.816, 5.632, 15.858], [-3.763, 6.561, 15.846], [-0.939, 7.51, 15.826], [-0.011, 4.702, 15.846], [-1.877, 0.939, 13.567], [2.816, 5.632, 13.567], [-5.632, 2.816, 13.567], [-0.939, 7.51, 13.567], [0.0, 4.694, 13.567], [0.939, 1.877, 13.567], [-3.755, 6.571, 13.567], [-2.816, 3.755, 13.567], [1.877, 3.755, 13.618], [-4.694, 4.694, 13.618], [-1.877, 5.632, 13.618], [-0.939, 2.816, 13.618], [0.0, 0.0, 13.618], [-2.816, 8.448, 13.618], [-3.755, 1.877, 13.618], [0.939, 6.571, 13.618], [-0.939, 2.816, 11.407], [0.0, 0.0, 11.407], [-4.694, 4.694, 11.407], [-3.755, 1.877, 11.407], [0.939, 6.571, 11.407], [1.877, 3.755, 11.407], [-2.816, 8.448, 11.407], [-1.877, 5.632, 11.407], [2.816, 5.632, 11.413], [-3.755, 6.571, 11.413], [-0.939, 7.51, 11.413], [0.0, 4.694, 11.413], [0.939, 1.877, 11.413], [-5.632, 2.816, 11.413], [-2.816, 3.755, 11.413], [-1.877, 0.939, 11.413], [0.0, 4.694, 9.242], [0.939, 1.877, 9.242], [-3.755, 6.571, 9.242], [-2.816, 3.755, 9.242], [-1.877, 0.939, 9.242], [2.816, 5.632, 9.242], [-5.632, 2.816, 9.242], [-0.939, 7.51, 9.242], [0.0, 0.0, 9.215], [-2.816, 8.448, 9.215], [-3.755, 1.877, 9.215], [0.939, 6.571, 9.215], [-5.632, 7.51, 9.215], [-4.694, 4.694, 9.215], [-1.877, 5.632, 9.215], [-0.939, 2.816, 9.215], [0.939, 6.571, 7.104], [1.877, 3.755, 7.104], [-2.816, 8.448, 7.104], [-1.877, 5.632, 7.104], [-0.939, 2.816, 7.104], [0.0, 0.0, 7.104], [-4.694, 4.694, 7.104], [-3.755, 1.877, 7.104], [0.939, 1.877, 6.987], [-5.632, 2.816, 6.987], [-2.816, 3.755, 6.987], [-1.877, 0.939, 6.987], [-4.694, 9.387, 6.987], [-3.755, 6.571, 6.987], [-0.939, 7.51, 6.987], [0.0, 4.694, 6.987]]}}, {"contact_thickness": "6 planes", "contact_strains": [-0.0284, -0.0284], "area_A2": 70.5, "weight": 0.5, "values": {"electron_barrier_eV": 1.357, "hole_barrier_eV": 2.632, "work_function_of_slab_underside_eV": 4.512, "vacuum_level_change_on_adding_sheet_eV": -1.126, "rigid_work_of_separation_J_per_m2": 0.742, "spacing_between_outer_planes_A": 2.643}, "largest_force_eV_per_A": 0.02, "structure_from_learned_potential": {"cell_A": [[3.755, 7.51, 0.0], [-7.51, 3.755, 0.0], [0.0, 0.0, 30.171]], "symbols": ["Sn", "Sn", "O", "O", "Sn", "Sn", "O", "O", "Sn", "Sn", "O", "O", "Sn", "Sn", "O", "O", "Sn", "Sn", "O", "O", "Ti", "Ti", "Ti", "Ti", "Ti", "Ti", "Ti", "Ti", "C", "C", "C", "C", "C", "C", "C", "C", "Ti", "Ti", "Ti", "Ti", "Ti", "Ti", "Ti", "Ti", "C", "C", "C", "C", "C", "C", "C", "C", "Ti", "Ti", "Ti", "Ti", "Ti", "Ti", "Ti", "Ti", "C", "C", "C", "C", "C", "C", "C", "C", "Ti", "Ti", "Ti", "Ti", "Ti", "Ti", "Ti", "Ti", "C", "C", "C", "C", "C", "C", "C", "C", "Ti", "Ti", "Ti", "Ti", "Ti", "Ti", "Ti", "Ti", "C", "C", "C", "C", "C", "C", "C", "C", "Ti", "Ti", "Ti", "Ti", "Ti", "Ti", "Ti", "Ti", "C", "C", "C", "C", "C", "C", "C", "C"], "positions_A": [[-4.697, 9.397, 23.171], [-2.982, 11.278, 20.663], [-4.889, 11.278, 22.012], [-2.818, 9.591, 22.016], [-4.8, 13.247, 22.866], [-2.661, 15.024, 20.663], [-4.723, 14.973, 21.437], [-2.822, 13.149, 21.896], [-1.04, 5.542, 22.864], [0.929, 7.359, 20.659], [-0.942, 7.518, 21.891], [0.931, 5.45, 22.018], [-0.844, 9.495, 22.862], [0.934, 11.275, 20.425], [-0.92, 11.328, 21.43], [0.877, 9.418, 21.428], [-0.844, 13.051, 22.864], [0.936, 15.186, 20.662], [-0.748, 15.022, 22.02], [0.989, 13.128, 21.433], [0.942, 6.578, 17.958], [1.871, 3.759, 17.956], [-2.82, 8.443, 17.957], [-1.86, 5.659, 17.899], [-0.914, 2.798, 17.9], [0.006, -0.003, 17.957], [-4.719, 4.713, 17.899], [-3.774, 1.854, 17.901], [0.938, 1.879, 18.042], [-5.609, 2.808, 18.036], [-2.817, 3.758, 18.314], [-1.868, 0.965, 18.038], [2.816, 5.635, 18.06], [-3.765, 6.548, 18.035], [-0.939, 7.512, 18.046], [-0.024, 4.706, 18.035], [-1.877, 0.939, 15.792], [2.816, 5.632, 15.792], [-5.632, 2.816, 15.792], [-0.939, 7.51, 15.792], [0.0, 4.694, 15.792], [0.939, 1.877, 15.792], [-3.755, 6.571, 15.792], [-2.816, 3.755, 15.792], [1.877, 3.755, 15.833], [-4.694, 4.694, 15.833], [-1.877, 5.632, 15.833], [-0.939, 2.816, 15.833], [0.0, 0.0, 15.833], [-2.816, 8.448, 15.833], [-3.755, 1.877, 15.833], [0.939, 6.571, 15.833], [-0.939, 2.816, 13.616], [0.0, 0.0, 13.616], [-4.694, 4.694, 13.616], [-3.755, 1.877, 13.616], [0.939, 6.571, 13.616], [1.877, 3.755, 13.616], [-2.816, 8.448, 13.616], [-1.877, 5.632, 13.616], [2.816, 5.632, 13.632], [-3.755, 6.571, 13.632], [-0.939, 7.51, 13.632], [0.0, 4.694, 13.632], [0.939, 1.877, 13.632], [-5.632, 2.816, 13.632], [-2.816, 3.755, 13.632], [-1.877, 0.939, 13.632], [0.0, 4.694, 11.424], [0.939, 1.877, 11.424], [-3.755, 6.571, 11.424], [-2.816, 3.755, 11.424], [-1.877, 0.939, 11.424], [2.816, 5.632, 11.424], [-5.632, 2.816, 11.424], [-0.939, 7.51, 11.424], [0.0, 0.0, 11.417], [-2.816, 8.448, 11.417], [-3.755, 1.877, 11.417], [0.939, 6.571, 11.417], [-5.632, 7.51, 11.417], [-4.694, 4.694, 11.417], [-1.877, 5.632, 11.417], [-0.939, 2.816, 11.417], [0.939, 6.571, 9.243], [1.877, 3.755, 9.243], [-2.816, 8.448, 9.243], [-1.877, 5.632, 9.243], [-0.939, 2.816, 9.243], [0.0, 0.0, 9.243], [-4.694, 4.694, 9.243], [-3.755, 1.877, 9.243], [0.939, 1.877, 9.223], [-5.632, 2.816, 9.223], [-2.816, 3.755, 9.223], [-1.877, 0.939, 9.223], [-4.694, 9.387, 9.223], [-3.755, 6.571, 9.223], [-0.939, 7.51, 9.223], [0.0, 4.694, 9.223], [-1.877, 0.939, 7.114], [2.816, 5.632, 7.114], [-5.632, 2.816, 7.114], [-0.939, 7.51, 7.114], [0.0, 4.694, 7.114], [0.939, 1.877, 7.114], [-3.755, 6.571, 7.114], [-2.816, 3.755, 7.114], [1.877, 3.755, 7.0], [-4.694, 4.694, 7.0], [-1.877, 5.632, 7.0], [-0.939, 2.816, 7.0], [0.0, 0.0, 7.0], [-2.816, 8.448, 7.0], [-3.755, 1.877, 7.0], [0.939, 6.571, 7.0]]}, "structure_after_dft": {"cell_A": [[3.755, 7.51, 0.0], [-7.51, 3.755, 0.0], [0.0, 0.0, 30.171]], "symbols": ["Sn", "Sn", "O", "O", "Sn", "Sn", "O", "O", "Sn", "Sn", "O", "O", "Sn", "Sn", "O", "O", "Sn", "Sn", "O", "O", "Ti", "Ti", "Ti", "Ti", "Ti", "Ti", "Ti", "Ti", "C", "C", "C", "C", "C", "C", "C", "C", "Ti", "Ti", "Ti", "Ti", "Ti", "Ti", "Ti", "Ti", "C", "C", "C", "C", "C", "C", "C", "C", "Ti", "Ti", "Ti", "Ti", "Ti", "Ti", "Ti", "Ti", "C", "C", "C", "C", "C", "C", "C", "C", "Ti", "Ti", "Ti", "Ti", "Ti", "Ti", "Ti", "Ti", "C", "C", "C", "C", "C", "C", "C", "C", "Ti", "Ti", "Ti", "Ti", "Ti", "Ti", "Ti", "Ti", "C", "C", "C", "C", "C", "C", "C", "C", "Ti", "Ti", "Ti", "Ti", "Ti", "Ti", "Ti", "Ti", "C", "C", "C", "C", "C", "C", "C", "C"], "positions_A": [[-4.694, 9.387, 23.251], [-2.987, 11.266, 20.692], [-4.963, 11.277, 22.1], [-2.805, 9.656, 22.1], [-4.805, 13.256, 22.876], [-2.646, 15.018, 20.691], [-4.726, 14.908, 21.379], [-2.817, 13.142, 21.958], [-1.053, 5.522, 22.876], [0.936, 7.339, 20.692], [-0.939, 7.51, 21.958], [0.926, 5.364, 22.1], [-0.825, 9.498, 22.876], [0.938, 11.265, 20.398], [-0.908, 11.376, 21.379], [0.826, 9.419, 21.379], [-0.829, 13.028, 22.876], [0.94, 15.19, 20.691], [-0.67, 15.008, 22.1], [1.05, 13.111, 21.378], [0.943, 6.578, 17.934], [1.87, 3.759, 17.934], [-2.82, 8.441, 17.934], [-1.86, 5.656, 17.889], [-0.915, 2.799, 17.889], [0.007, -0.004, 17.934], [-4.718, 4.711, 17.889], [-3.772, 1.853, 17.889], [0.939, 1.877, 18.026], [-5.621, 2.808, 18.041], [-2.816, 3.755, 18.276], [-1.87, 0.95, 18.041], [2.816, 5.632, 18.059], [-3.763, 6.56, 18.041], [-0.939, 7.51, 18.026], [-0.011, 4.701, 18.041], [-1.877, 0.939, 15.76], [2.816, 5.632, 15.76], [-5.632, 2.816, 15.76], [-0.939, 7.51, 15.76], [0.0, 4.694, 15.76], [0.939, 1.877, 15.76], [-3.755, 6.571, 15.76], [-2.816, 3.755, 15.76], [1.877, 3.755, 15.815], [-4.694, 4.694, 15.815], [-1.877, 5.632, 15.815], [-0.939, 2.816, 15.815], [0.0, 0.0, 15.815], [-2.816, 8.448, 15.815], [-3.755, 1.877, 15.815], [0.939, 6.571, 15.815], [-0.939, 2.816, 13.596], [0.0, 0.0, 13.596], [-4.694, 4.694, 13.596], [-3.755, 1.877, 13.596], [0.939, 6.571, 13.596], [1.877, 3.755, 13.596], [-2.816, 8.448, 13.596], [-1.877, 5.632, 13.596], [2.816, 5.632, 13.618], [-3.755, 6.571, 13.618], [-0.939, 7.51, 13.618], [0.0, 4.694, 13.618], [0.939, 1.877, 13.618], [-5.632, 2.816, 13.618], [-2.816, 3.755, 13.618], [-1.877, 0.939, 13.618], [0.0, 4.694, 11.425], [0.939, 1.877, 11.425], [-3.755, 6.571, 11.425], [-2.816, 3.755, 11.425], [-1.877, 0.939, 11.425], [2.816, 5.632, 11.425], [-5.632, 2.816, 11.425], [-0.939, 7.51, 11.425], [0.0, 0.0, 11.415], [-2.816, 8.448, 11.415], [-3.755, 1.877, 11.415], [0.939, 6.571, 11.415], [-5.632, 7.51, 11.415], [-4.694, 4.694, 11.415], [-1.877, 5.632, 11.415], [-0.939, 2.816, 11.415], [0.939, 6.571, 9.253], [1.877, 3.755, 9.253], [-2.816, 8.448, 9.253], [-1.877, 5.632, 9.253], [-0.939, 2.816, 9.253], [0.0, 0.0, 9.253], [-4.694, 4.694, 9.253], [-3.755, 1.877, 9.253], [0.939, 1.877, 9.221], [-5.632, 2.816, 9.221], [-2.816, 3.755, 9.221], [-1.877, 0.939, 9.221], [-4.694, 9.387, 9.221], [-3.755, 6.571, 9.221], [-0.939, 7.51, 9.221], [0.0, 4.694, 9.221], [-1.877, 0.939, 7.11], [2.816, 5.632, 7.11], [-5.632, 2.816, 7.11], [-0.939, 7.51, 7.11], [0.0, 4.694, 7.11], [0.939, 1.877, 7.11], [-3.755, 6.571, 7.11], [-2.816, 3.755, 7.11], [1.877, 3.755, 6.993], [-4.694, 4.694, 6.993], [-1.877, 5.632, 6.993], [-0.939, 2.816, 6.993], [0.0, 0.0, 6.993], [-2.816, 8.448, 6.993], [-3.755, 1.877, 6.993], [0.939, 6.571, 6.993]]}}], "notes_on_the_results": {"notes": ["some of the sheet's atoms lie about a bond's length from the contact's, so mixed states may lie in its gap"]}, "run_times": ["starting structure from the learned potential PET-MAD, 2 runs (100 to 116 atoms): 88 to 116 s each on 16 vCPUs (AMD EPYC).", "r²SCAN+rVV10 relaxation in our DFT code, 2 runs (100 to 116 atoms): 150 to 294 s each on 60 vCPUs (AMD EPYC, Intel Xeon).", "r²SCAN+rVV10 single point in our DFT code, 2 runs (100 to 116 atoms): 129 to 194 s each on 60 vCPUs (AMD EPYC).", "r²SCAN+rVV10 single points on the whole and its two parts in our DFT code, 2 runs (100 to 116 atoms): 84 to 128 s each on 60 vCPUs (AMD EPYC)."]}